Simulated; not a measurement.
{"formula": "SiPF", "space_group": "P3m1", "property": "spin–orbit splittings at the band edges", "method": {"name": "r²SCAN with spin–orbit coupling", "program": "dft", "known_error": "In our tests on 11 semiconductors with no atom heavier than tellurium, r²SCAN's split-off energies were typically 5% under the measured ones (in Carrier and Wei, arXiv:cond-mat/0403409), while its gaps are usually too narrow, and its spin splittings have had only one test against measurement (Sakano et al., arXiv:1205.3005)."}, "notes": ["The bands, and so the gap, were made self-consistent with spin–orbit coupling, with no atom moved.", "The remaining notes are on the crystal's structure and ground state.", "The gap in r²SCAN+rVV10 is typically 20 to 30% too narrow, by our tests."], "values": {"r²SCAN_gap_without_the_coupling_eV": 2.78, "r²SCAN_gap_with_the_coupling_eV": 2.77, "valence_top_at": "H", "conduction_bottom_at": "M", "valence_spin_splitting_meV": 8, "conduction_spin_splitting_meV": 0, "conduction_spin_splitting_coefficient_α_eV_Å": "under 0.05"}, "structure": {"cell": {"a": 3.514, "c": 5.354}, "sites": [["Si", "1a", 0, 0, 0], ["P", "1b", "1/3", "2/3", 0.1764], ["F", "1a", 0, 0, 0.7015]], "relaxed_in": "r²SCAN+rVV10", "starting_structure": "a calculated one from the Alexandria database"}, "ground_state": {"method": "r²SCAN+rVV10", "program": "dft", "energy_above_hull_meV_per_atom": 81, "magnetic_order": "none"}, "notes_on_the_results": {"notes": ["Without the coupling, neither edge is a threefold level that lies clear of the other bands, so no split-off energy is given.", "Spins at the valence edge: the band's two branches lie 8.1 meV apart. The edge is a valley away from the k-points at which time reversal makes them meet, so it has no linear coefficient.", "Spins at the conduction edge: the band's two branches lie within 1 meV of each other. Near M they have no splitting that is linear in k, or one with a coefficient under 0.05 eV Å. The fit gives about 0.005, which is too small to be resolved here."]}, "run_times": {"this_property": ["r²SCAN single point, 2 runs (3 atoms): 4 s (240 k-points) and 5 s (756 k-points) on 4 vCPUs.", "r²SCAN single point with band energies, 3 runs (3 atoms, 240 k-points): from 5 s (bands at 43 k-points) to 8 s (bands at 140 k-points) on 4 vCPUs (AMD EPYC), summing to 18 s.", "r²SCAN+SOC single point with band energies (3 atoms, 240 k-points, with a search for the band edges over many further k-points): 10 s on 4 vCPUs (AMD EPYC).", "Together these used 2.5 vCPU-minutes."]}}